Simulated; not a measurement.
{"formula": "CaBPO5", "space_group": "P3_121", "property": "orbital make-up of the electronic states", "method": {"name": "r²SCAN, with Löwdin's projections of the states", "program": "our DFT code", "known_error": "In our tests on 61 crystals, our DFT code and VASP agreed within 0.05 eV on a centre and 1 point on a share nine times in ten, but another choice of orbitals often changes a share by 10 to 60% of itself, and typically moves a centre by 0.1 eV, or by 0.3 for an early metal's d and 0.7 for a metal's p."}, "notes": ["Our DFT code projects the states on free atoms' orbitals, made orthogonal by Löwdin's method, and our own script averages over energy, so counts and shares are approximate.", "A shell's centre is the mean energy of the middle 80% of its filled states, over all its element's atoms, and its marks are the means around their 10% and 90% points. Its count includes its share of the bonds, so a formally empty shell has one too.", "What a shell has below the lowest energy that is counted, as in the 2s bands of N, O and F, is left out, so its count can be short.", "Energies are from the valence-band top, and states are counted down to −12 eV. A shell may have gaps between its marks, so its centre is a mean and needn't be a level. Weight in a distant band can pull a mark far out, and the centre too.", "The shares of the highest filled and the lowest empty state are means over any states that are degenerate with them. Those within 0.3 eV can differ, since a flatter band nearby can outweigh that state.", "The empty d shell of Ca is projected on for the shares, and not for the counts.", "The d shell of Ca is wide enough to take in part of the neighbours' states, so its weight in the filled states can be too high.", "The remaining notes are on the crystal's structure and ground state.", "The gap in r²SCAN is typically 20 to 30% too narrow, by our tests."], "caution": "Some of these results are doubtful; see the notes after them.", "structure": {"cell": {"a": 6.623, "c": 6.723}, "sites": [["Ca", "3a", 0.3982, 0, "1/3"], ["B", "3a", 0.8977, 0, "1/3"], ["P", "3b", 0.4186, 0, "5/6"], ["O", "3b", 0.9521, 0, "5/6"], ["O", "6c", 0.1369, 0.6033, 0.3193], ["O", "6c", 0.158, 0.3503, 0.0402]], "relaxed_in": "r²SCAN", "starting_structure": "a calculated one from the Materials Project"}, "values": {"filled_shells": {"B 2p": {"electrons_per_atom": 1.1, "centre_eV": -6.66, "lower_mark_eV": -9.1, "upper_mark_eV": -3.3}, "P 3p": {"electrons_per_atom": 1.1, "centre_eV": -5.79, "lower_mark_eV": -8.9, "upper_mark_eV": -2.8}, "O 2p": {"electrons_per_atom": 5.0, "centre_eV": -3.56, "lower_mark_eV": -7.7, "upper_mark_eV": -1.2}}, "shares_within_0.3_eV_of_the_valence_band_top_percent": {"O 2p": 97, "Ca 3d": 2, "B 2p": 1, "the rest": 1}, "shares_within_0.3_eV_of_the_conduction_band_bottom_percent": {"Ca 3d": 8, "O 2p": 3, "P 3p": 1, "B 2p": 1, "the rest": 87}, "shares_of_the_highest_filled_state_percent": {"O 2p": 98, "Ca 3d": 1, "the rest": 1}, "shares_of_the_lowest_empty_state_percent": {"Ca 3d": 6, "O 2p": 2, "P 3p": 1, "the rest": 91}}, "ground_state": {"method": "r²SCAN", "program": "our DFT code", "energy_above_hull_meV_per_atom": 0, "magnetic_order": "none"}, "notes_on_the_results": {"notes": ["The rest of the states lies in shells that aren't named, such as most elements' outer s, or in no orbital, as between the atoms. At the conduction-band bottom it is so large that the named shells are a poor description. Most metals' empty p shells aren't projected on, so their neighbours' counts and shares take in part of that weight."]}, "run_times": {"this_property": ["Our DFT code, r²SCAN single point with density of states, 2 runs (24 atoms, 100 k-points, 900-point k-mesh for the density of states): 66 to 68 s each on 16 vCPUs (AMD EPYC).", "Of these, the runs added for the analysis of the shells used 18 vCPU-minutes.", "Of these, the runs added for the analysis of the band edges used 18 vCPU-minutes."]}}